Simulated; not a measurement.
{"formula": "SrEuSi2N4", "space_group": "I-4", "property": "magnetocrystalline anisotropy and orbital moments", "method": {"name": "r²SCAN with spin–orbit coupling, in the projected form, by second variation, and then self-consistently", "program": "dft", "known_error": "On insulators of Gd and Eu in our tests, the results that passed our checks missed the measured anisotropy by up to 0.4 meV for each such atom. r²SCAN has no unique form for spins that can tilt. On 60 random magnets with small cells, in the DFT code but with older PAW data and coarser k-meshes, the spin–orbit part in its multicollinear form, which we trust less, differed from the projected form's by a median of 21%, and had the other sign for 6."}, "notes": ["A half-filled f shell has next to no orbital moment, so its own anisotropy is small. In our tests on gadolinium and on compounds of it and of europium, the results that passed our checks missed the measured anisotropy by up to 0.4 meV for each such atom in insulators, in r²SCAN, and by up to 1.8 in metals, in PBEsol. Semilocal functionals put europium's filled f levels too high, so where they come near the Fermi level the miss can be larger. In our tests on its compounds they mostly came so near that no result passed them.", "The anisotropy is for 0 K, and includes the dipolar energy. We haven't tested the orbital moments against measurements.", "The remaining notes are on the crystal's structure and ground state.", "r²SCAN can make the volume of a compound of divalent Eu 5% too small.", "r²SCAN puts europium's filled 4f states too high, so the real gap may be much wider than r²SCAN's.", "r²SCAN can choose the wrong magnetic order, or give one to a crystal that really has none."], "caution": "Some of these results are doubtful; see the notes after them.", "structure": {"cell": {"a": 5.404, "c": 7.137}, "sites": [["Sr", "2a", 0, 0, 0], ["Eu", "2c", 0, 0.5, 0.25], ["Si", "2b", 0, 0, 0.5], ["Si", "2d", 0, 0.5, 0.75], ["N", "8g", 0.1243, 0.2495, 0.6253]], "relaxed_in": "r²SCAN", "starting_structure": "a calculated one from the Open Quantum Materials Database"}, "values": {"anisotropy_constant_MJ_per_m3": -0.36, "anisotropy_energy_meV_per_magnetic_atom": -0.23, "easy_plane_at_right_angles_to": "c", "direction_is_clear_of_the_known_error": false, "spin_magnetisation_T": 0.78, "orbital_moments_μB": {"spins along c": {"Sr": -0.002, "Eu": -0.019}, "spins along a": {"Sr": -0.003, "Eu": -0.025}}}, "ground_state": {"method": "r²SCAN", "program": "dft", "energy_above_hull_meV_per_atom": 59, "magnetic_order": "ferromagnetic"}, "notes_on_the_results": {"notes": ["Spin–orbit coupling is added to the collinear state by second variation, and then self-consistently. In r²SCAN the spin moments within atomic spheres are Eu 6.76 μB. Without spin–orbit coupling, and on a rough k-mesh, the gap is about 1.3 eV. With the coupling, the narrowest in the self-consistent runs is 0.99 eV.", "The spins come out lying in the plane at right angles to c. Along c they cost 0.231 meV per magnetic atom more, so K = −0.355 MJ/m³, to within about 0.007 from the k-points and their smearing. K is less than semilocal functionals can miss by for half-filled f shells, so which direction is easier isn't settled.", "In meV per magnetic atom, the energy along a less that along c is made of −0.208 from spin–orbit coupling in second variation, −0.022 from making it self-consistent and −0.001 from the dipolar fields between the atoms (without a sample's shape). Half the change in each element's spin–orbit energy is Sr −0.029, Eu −0.193, Si +0.000, N −0.001. That splits what two elements cause together equally between them, and would add up to the first part if second order were exact.", "Orbital moments are means over a site's atoms, projected on orthogonalised (Löwdin) atomic orbitals, in second variation, and positive where parallel to the atom's spin.", "The anisotropy field 2|K|/M would be 1.14 T, but no field, magnetic hardness or energy product is given as a value, since K's sign isn't settled.", "The dipolar part is summed over the spin density of the run without spin–orbit coupling. It leaves out each atom's field on itself, taking an atom to be all the points that lie nearest to it. With touching spheres as the atoms, it would be +0.000 meV per magnetic atom, in place of −0.001.", "In its projected form, r²SCAN sees the spin density only along the direction that is being tested, so a tilt of the spins away from that direction has no exchange field.", "The finest k-mesh has 864 points, with a smearing of 0.05 eV. The directions are compared by their free energies at that smearing. The PAW data and the cutoff, of 561 eV, are the defaults of the DFT code."]}, "run_times": {"this_property": ["r²SCAN single point (8 atoms, 108 k-points, spin-polarised): 6 s on 8 vCPUs (Intel Xeon).", "NumPy and SciPy, dipolar sum over the spin density: 2 s on 8 vCPUs (Intel Xeon).", "r²SCAN single point with force-theorem magnetic anisotropy, continued from the converged state (8 atoms, 108 k-points, 864-point k-mesh for the non-self-consistent bands, spin-polarised): 36 s on 8 vCPUs (Intel Xeon).", "r²SCAN+SOC single point, 2 runs (8 atoms, 864 k-points, non-collinear): 77 s to 2.8 min each on 8 vCPUs (Intel Xeon).", "Together these used 38 vCPU-minutes."]}}